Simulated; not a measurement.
{"formula": "CsAuBr2F", "space_group": "I4/mmm", "property": "spin–orbit splittings at the band edges", "method": {"name": "r²SCAN with spin–orbit coupling", "program": "dft", "known_error": "In our tests on 11 semiconductors with no atom heavier than tellurium, r²SCAN's split-off energies were typically 5% under the measured ones (in Carrier and Wei, arXiv:cond-mat/0403409), while its gaps are usually too narrow, and its spin splittings have had only one test against measurement (Sakano et al., arXiv:1205.3005)."}, "notes": ["The bands, and so the gap, were made self-consistent with spin–orbit coupling, with no atom moved.", "The crystal has an inversion, which with time reversal keeps every level twofold, so no band's spins are split.", "Coordinates of k are in the reciprocal axes of the conventional cell.", "The remaining notes are on the crystal's structure and ground state.", "The ground state's two gaps alone don't show whether spin–orbit coupling has inverted the bands."], "caution": "Some of these results are doubtful; see the notes after them.", "structure": {"cell": {"a": 7.625, "c": 9.925}, "sites": [["Cs", "4d", 0, 0.5, 0.25], ["Au", "2a", 0, 0, 0], ["Au", "2b", 0, 0, 0.5], ["Br", "8h", 0.2319, 0.2319, 0], ["F", "4e", 0, 0, 0.2991]], "relaxed_in": "r²SCAN+rVV10", "starting_structure": "a calculated one from the Open Quantum Materials Database"}, "values": {"r²SCAN_gap_without_the_coupling_eV": 0.19, "r²SCAN_gap_with_the_coupling_eV": 0.14, "valence_top_at": "near k = (0.45, 0, 0.01)", "conduction_bottom_at": "near k = (0.5, 0, 0.13)", "valence_spin_splitting_meV": 0, "valence_spin_splitting_coefficient_α_eV_Å": 0, "conduction_spin_splitting_meV": 0, "conduction_spin_splitting_coefficient_α_eV_Å": 0}, "ground_state": {"method": "r²SCAN+rVV10", "program": "dft", "energy_above_hull_meV_per_atom": 61, "magnetic_order": "none"}, "notes_on_the_results": {"notes": ["In so narrow a gap the coupling may have inverted the bands, which this calculation doesn't check.", "Without the coupling, neither edge is a threefold level that lies clear of the other bands, so no split-off energy is given.", "The remaining notes are on the crystal's structure and ground state.", "In r²SCAN+rVV10, a gap as narrow as this crystal's is often half the real one, or less."]}, "run_times": {"this_property": ["r²SCAN single point, 2 runs (10 atoms): 7 s (45 k-points) and 17 s (5×5×5 k-mesh) on 4 vCPUs (Intel Xeon).", "r²SCAN single point with band energies, 5 runs (10 atoms, 72 k-points): from 11 s (bands at 72 k-points) to 22 s (bands at 57 k-points) on 4 vCPUs, summing to 85 s.", "r²SCAN+SOC single point with band energies (10 atoms, 75 k-points, with a search for the band edges over many further k-points): 49 s on 16 vCPUs (AMD EPYC).", "Together these used 20 vCPU-minutes."]}}